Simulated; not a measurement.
{"formula": "Y6IrS4", "space_group": "Cmcm", "property": "band gap", "method": {"name": "HSE06, without phonons or spin–orbit coupling", "program": "dft", "known_error": "In our tests HSE06 left no gap in two magnets that are measured to have one of about 1 eV or more."}, "notes": ["The calculation keeps the crystal's symmetry, so it could miss a gap that needs orbitals or charges to order, or atoms to pair."], "caution": "The crystal's structure or ground state is in some doubt; see the notes after the results.", "values": {"band_gap_eV": 0.0}, "structure": {"cell": {"a": 3.852, "b": 12.91, "c": 20.075}, "sites": [["Y", "4a", 0, 0, 0], ["Y", "4c", 0, 0.1761, 0.25], ["Y", "8f", 0, 0.2716, 0.59], ["Y", "8f", 0, 0.4397, 0.1669], ["Ir", "4c", 0, 0.8306, 0.25], ["S", "8f", 0, 0.0859, 0.1236], ["S", "8f", 0, 0.3597, 0.0381]], "relaxed_in": "r²SCAN", "starting_structure": "a guess, made by putting other elements into another crystal's structure, and relaxing or resizing it with learned potentials"}, "ground_state": {"method": "r²SCAN", "program": "dft", "energy_above_hull_meV_per_atom": 0, "band_gap_eV": 0.0, "band_gap_with_spin_orbit_eV": 0.0, "magnetic_order": "ferromagnetic", "kind_of_order_is_decided_in_this_method": false}, "notes_on_the_results": {"notes": ["Neither spin has a gap at the Fermi level in HSE06.", "The remaining notes are on the crystal's structure and ground state.", "The magnetic order is undecided, since no order with opposed spins was tried. DFT often gives a metal weak moments that the real one lacks, so this one's may not be real."]}, "run_times": {"this_property": ["HSE06 single point with band energies (22 atoms, 54 k-points, bands at 9 k-points, spin-polarised): 99 s on 32 vCPUs (AMD EPYC).", "PBEsol+U single point (22 atoms, 12 k-points, spin-polarised): 18 s on 4 vCPUs (AMD EPYC).", "HSE06 single point (22 atoms, 54 k-points, spin-polarised): 87 s on 32 vCPUs (AMD EPYC).", "Together these used 1.7 vCPU-hours."]}}